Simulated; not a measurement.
{"formula": "NaCrSnS4", "space_group": "Pm", "property": "magnetic ordering temperature, exchange couplings and magnons", "method": {"name": "r²SCAN fit to collinear orders' energies, with a classical Monte Carlo", "program": "The DFT code and UppASD 6.0.2", "known_error": "On insulators in our tests, it came within a quarter of the measured ordering temperature for 8 of 17, and was mostly too high."}, "notes": ["The couplings are from the energies of collinear orders, with the relaxed crystal held. 16 runs were made, in cells of up to 28 atoms. The k-meshes have 18 to 48 points.", "The Curie–Weiss temperature is much rougher than an ordering temperature, and can have the wrong sign where couplings compete.", "A coupling's neighbours are the number of such pairs that an atom of its first site has, on average.", "With the same couplings, quantum spins S would have mean-field and Curie–Weiss temperatures (S + 1)/S times as large as these classical ones.", "For Cr, Mn, Fe and Ni, r²SCAN's couplings are about 1.2 to 2.2 times too strong (judging by Alaei et al., arXiv:2504.15764). Classical spins order too low, which partly hides that in the temperature.", "The values leave out spin–orbit coupling.", "The remaining notes are on the crystal's structure and ground state.", "r²SCAN can choose the wrong magnetic order, or give one to a crystal that really has none."], "caution": "Some of these results are doubtful; see the notes after them.", "structure": {"cell": {"a": 6.212, "b": 3.627, "c": 7.22, "beta": 107.78}, "sites": [["Na", "1a", 0, 0, 0], ["Cr", "1a", 0.1444, 0, 0.5112], ["Sn", "1b", 0.6436, 0.5, 0.4997], ["S", "1a", 0.5402, 0, 0.7077], ["S", "1a", 0.7563, 0, 0.2985], ["S", "1b", 0.0587, 0.5, 0.7053], ["S", "1b", 0.224, 0.5, 0.3127]], "relaxed_in": "r²SCAN", "starting_structure": "a calculated one, made by putting other elements into a structure from the Materials Project or the Crystallography Open Database and relaxing it with the learned potential PET-OMat"}, "values": {"neel_temperature_K": 68, "mean_field_temperature_K": 163, "curie_weiss_temperature_K": 4.4, "model_keeps_the_order": true, "magnon_bandwidth_meV": 46, "fastest_magnon_speed_km_per_s": 13, "mean_spins_with_what_they_induce_μB": {"Cr": 3.0}, "chief_couplings": [{"pair": "Cr–Cr", "distance_Å": 3.63, "neighbours": 2, "spins": "parallel", "J_meV": 12.2}, {"pair": "Cr–Cr", "distance_Å": 6.21, "neighbours": 2, "spins": "opposed", "J_meV": -7.0}, {"pair": "Cr–Cr", "distance_Å": 7.19, "neighbours": 4, "spins": "opposed", "J_meV": -1.6}, {"pair": "Cr–Cr", "distance_Å": 7.25, "neighbours": 2, "spins": "parallel", "J_meV": -1.4}]}, "ground_state": {"method": "r²SCAN", "program": "dft", "energy_above_hull_meV_per_atom": 7, "magnetic_order": "antiferromagnetic"}, "notes_on_the_results": {"notes": ["They are fitted to E = −Σ J e·e over pairs of unit vectors, so a positive J favours parallel spins. There are 5 couplings, out to 7.3 Å, which take in those of longer bonds. Of the couplings, 1 is too small to tell from none, and taken as none. The fit misses the energies by 0.16 meV per spin, where those energies span 39 meV per spin.", "All of one atom's couplings add up to: Cr +42.0 meV. In such a sum each counts as positive where it favours this order. In the model, parallel spins lie 20 meV per spin above this order, with the structure held.", "In the model this order is stable against every small turn, so no spiral, canting or other order lies lower.", "In one direction its order has next to no stiffness, since its layers or chains are hardly coupled or since couplings cancel, and a lone layer or chain of such spins never quite orders. So the Monte Carlo's figure is only an estimate: the temperature at which the order spreads across the finite sample that was simulated, or across one of its layers. Whether and where the real crystal orders would depend on its anisotropy and on quantum fluctuations, which are left out.", "The magnons are from linear spin-wave theory without anisotropy. The long waves' speed in the slowest direction couldn't be settled.", "The remaining notes are on the crystal's structure and ground state.", "The crystal lies 7 meV per atom above another structure of this formula, one from our own calculations in space group P2/m.", "Without a U, the gap in r²SCAN of a compound with moments on an open d shell can be several times too narrow."]}, "run_times": {"this_property": ["r²SCAN single point, 12 runs (14 atoms, spin-polarised): from 19 s to 37 s (both of those: 32 k-points) on 4 vCPUs (Intel Xeon), summing to 5.6 min.", "r²SCAN single point, 4 runs (28 atoms, spin-polarised): from 12 s to 19 s (both of those: 24 k-points) on 16 vCPUs (Intel Xeon), summing to 60 s.", "UppASD, classical Heisenberg Monte Carlo temperature scan with the model's ground state and spin waves (2 spins and 10 couplings per cell, supercells of some thousands of spins): 24 s on 16 vCPUs (AMD EPYC).", "Together these used 45 vCPU-minutes."]}}